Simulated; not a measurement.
{"formula": "NiMn2Ti3(PO4)6", "space_group": "R3", "property": "surface energy and band edges", "of": {"face": "(2 -1 -1 6)", "terminations": ["O (out of 5 O), with 2 O at 0.15 Å, O at 0.37 Å, NiTiPO at 0.54 Å, O at 0.70 Å, MnO (out of Mn2O3) at 0.91 Å, 2 P (out of P2O3) at 1.45 Å, 3 O (out of 4 O) at 1.75 Å and O at 1.93 Å beneath it as cut", "O (out of 4 O), with 3 O (out of P2O3) at 0.30 Å, Ti2O at 0.53 Å, P at 0.65 Å, MnO2 (out of Mn2O3) at 0.82 Å, 2 P at 1.49 Å, 4 O (out of 5 O) at 1.79 Å and O at 2.18 Å beneath it as cut"]}, "method": {"name": "r²SCAN+U (U = 2.4 eV on Ni, 1.7 eV on Mn and 1.4 eV on Ti) on a slab", "program": "dft"}, "notes": ["The cut isn't flat, but goes round some atoms.", "The cut breaks 6.1 Mn–O (2.16 to 2.27 Å), 5.5 Ti–O (2.01 to 2.07 Å) and 1.8 Ni–O (2.10 Å) bonds per nm², for the two new faces together.", "The slab's two sides differ, so its energy and stress are their means, and any pair of numbers is in the order of the terminations.", "With a U, the d or f electrons at a face may have several states, and no other was sought.", "The slab is bare and stoichiometric. A learned potential (PET-OMat) chose its cut.", "The remaining notes are on the crystal's structure and ground state.", "In our tests on oxides, the gap in r²SCAN with a U missed measured ones by 0.5 eV on average, and was about as often too wide as too narrow.", "r²SCAN+U can choose the wrong magnetic order, or give one to a crystal that really has none."], "caution": "Some of these results are doubtful; see the notes after them.", "values": {"mean_surface_energy_J_per_m2": null, "ionisation_energy_eV": null, "electron_affinity_eV": null}, "structure": {"cell": {"a": 8.566, "c": 20.934}, "sites": [["Ni", "3a", 0, 0, 0.0019], ["Mn", "3a", 0, 0, 0.1403], ["Mn", "3a", 0, 0, 0.6426], ["Ti", "3a", 0, 0, 0.2872], ["Ti", "3a", 0, 0, 0.4977], ["Ti", "3a", 0, 0, 0.7906], ["P", "9b", 0.0003, 0.2932, 0.8961], ["P", "9b", 0.0028, 0.7085, 0.3935], ["O", "9b", -0.0006, 0.1879, 0.8355], ["O", "9b", 0.0035, 0.8117, 0.3331], ["O", "9b", 0.0224, 0.8256, 0.4518], ["O", "9b", 0.0048, 0.1771, 0.5616], ["O", "9b", 0.0292, 0.8339, 0.069], ["O", "9b", 0.1362, 0.4587, 0.6231], ["O", "9b", 0.1736, 0.4804, 0.8888], ["O", "9b", 0.1709, 0.6868, 0.3884]], "relaxed_in": "r²SCAN+U (U = 2.4 eV on Ni, 1.7 eV on Mn and 1.4 eV on Ti)", "starting_structure": "a calculated one from the Materials Project", "slab": {"atoms": 216, "thickness_A": 16.2, "surface_cell": {"a": 12.11, "b": 14.83, "gamma": 66.0}}}, "ground_state": {"method": "r²SCAN+U", "program": "dft", "energy_above_hull_meV_per_atom": 12, "magnetic_order": "ferromagnetic", "kind_of_order_is_decided_in_this_method": false}, "notes_on_the_results": {"notes": ["As cut, the slab has an electric field inside, from a polar cut or from charge that passes between its sides, and it wasn't relaxed. Another termination of this face needn't have one. Such a field tilts a slab's levels, and makes its energy depend on its thickness. So its figures are unreliable, and none is given as a value.", "The remaining notes are on the crystal's structure and ground state.", "The magnetic order is undecided, since the lowest states are too close to rank with confidence."], "on_the_method": {"known_error": "None applies, since it gives no value."}}, "run_times": {"this_property": ["The learned potential PET-OMat, first guess at the structure, which DFT may not use (36 atoms): 15 s on 4 vCPUs (AMD EPYC).", "The learned potential PET-OMat, screening and relaxations of candidate slabs, 11 runs: from 7 s (at most 96 atoms) to 24 min (at most 200 atoms, 12 faces) on 16 vCPUs (AMD EPYC), summing to 56 min.", "r²SCAN+U single point, 23 runs (spin-polarised): from 25 s (36 atoms, 36 k-points) to 32 min (216 atoms, 6 k-points, cell with vacuum) on 16 vCPUs, summing to 2.6 h.", "r²SCAN+U single point, 7 runs (spin-polarised, cell with vacuum): from 24 min to 64 min (both of those: 180 atoms, 28 k-points) on 32 vCPUs (Intel Xeon), summing to 5.4 h.", "r²SCAN+U relaxation in a fixed cell, 2 runs (spin-polarised, cell with vacuum): 2.5 min (108 atoms, 4 k-points, 7 steps) and 24 min (180 atoms, 6 k-points, 9 steps) on 16 vCPUs (AMD EPYC).", "r²SCAN+U relaxation in a fixed cell (180 atoms, 15 k-points, spin-polarised, cell with vacuum, 3 steps): 19 min on 32 vCPUs (Intel Xeon).", "r²SCAN+U single point with band energies (180 atoms, 28 k-points, bands at 17 k-points, spin-polarised, cell with vacuum): 48 min on 32 vCPUs (Intel Xeon).", "r²SCAN+U single point with band energies (36 atoms, 16 k-points, bands at 1 k-point, spin-polarised): 28 s on 4 vCPUs (AMD EPYC).", "HSE06 single point with band energies (36 atoms, 16 k-points, bands at 2 k-points, spin-polarised): 1.9 min on 16 vCPUs (AMD EPYC).", "HSE06 single point (108 atoms, 6 k-points, spin-polarised, cell with vacuum): 49 min on 16 vCPUs (Intel Xeon).", "Together these used 285 vCPU-hours.", "These runs were for 7 cuts of its faces together."]}}